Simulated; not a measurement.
{"formula": "Mg2Rh3In", "space_group": "Cmmm", "property": "electric field gradients and quadrupole couplings", "method": {"name": "r²SCAN", "program": "dft", "known_error": "In our tests on 74 crystals, 83 quadrupole couplings of various elements lay typically 10% from the measured ones, and within 25% four times in five, though small ones can be far off."}, "notes": ["The gradients are for atoms at rest. Vzz is the tensor's principal value of largest size. A coupling is the size of eQVzz/h, for the isotope's tabulated quadrupole moment Q (Stone, IAEA, INDC(NDS)-0833, 2021). A site's number counts its element's sites in the structure's order.", "Spin–orbit coupling is left out, which can move the gradients at and beside In. In our tests it moved some heavy elements' by next to nothing, and Bi's in Bi₂Se₃ by over half."], "caution": "Some of these results are doubtful; see the notes after them.", "structure": {"cell": {"a": 4.415, "b": 13.245, "c": 3.147}, "sites": [["Mg", "4i", 0, 0.3321, 0], ["Rh", "2c", 0.5, 0, 0.5], ["Rh", "4j", 0, 0.1681, 0.5], ["In", "2a", 0, 0, 0]], "relaxed_in": "r²SCAN", "starting_structure": "a calculated one from the Alexandria database"}, "values": {"sites": {"Mg": {"Vzz_1e21_V_per_m2": -0.13, "asymmetry": 0.61, "isotope": "25Mg", "quadrupole_coupling_size_MHz": 0.605, "highest_NQR_line_MHz": 0.171}, "Rh1": {"Vzz_1e21_V_per_m2": -0.36, "asymmetry": 0.96}, "Rh2": {"Vzz_1e21_V_per_m2": 0.47, "asymmetry": 0.84}, "In": {"Vzz_1e21_V_per_m2": 3.16, "asymmetry": 0.79, "Vzz_axis": "along c", "isotope": "115In", "quadrupole_coupling_size_MHz": 58.9, "highest_NQR_line_MHz": 9.31}}}, "ground_state": {"method": "r²SCAN", "program": "dft", "energy_above_hull_meV_per_atom": 9, "magnetic_order": "none"}, "notes_on_the_results": {"notes": ["By Löwdin's projections, In's p orbital along the axis of Vzz holds 0.71 electrons, and the two across it 0.85 each on average. These counts move charge from anions to cations, so they compare only between sites with like neighbours, and to about 0.03 electron. In our tests an imbalance of under 0.2 electron followed the gradient poorly.", "At Mg, Rh1 and Rh2, a coarser mesh of k-points may change the gradient by up to a quarter, or by 0.04 × 10²¹ V/m² where it is small.", "Where the asymmetry is near 1, Vzz's sign and axis say little."]}, "run_times": {"this_property": ["r²SCAN single point with electric field gradients (6 atoms, 4,160 k-points): 19 s on 16 vCPUs (AMD EPYC).", "r²SCAN single point with electric field gradients (6 atoms, 1,950 k-points): 26 s on 4 vCPUs (AMD EPYC).", "r²SCAN single point (6 atoms, 972 k-points): 20 s on 4 vCPUs (AMD EPYC).", "Together these used 8.1 vCPU-minutes."]}}